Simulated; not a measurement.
{"formula": "K3Zn2O4", "space_group": "C2/c", "property": "band gap", "method": {"name": "HSE06, without phonons or spin–orbit coupling", "program": "dft", "known_error": "In our tests HSE06 and r²SCAN disagreed on which magnets are half-metals, as on Co₂MnSi and Co₂FeSi, and we have no test of one spin's gap against measurement."}, "notes": ["HSE06 exaggerates a metal's splitting of the spins, and can make a half-metal of one that really has no such gap, or no moments.", "The calculation keeps the crystal's symmetry, so it could miss a gap that needs orbitals or charges to order, or atoms to pair."], "caution": "The crystal's structure or ground state is in some doubt; see the notes after the results.", "values": {"band_gap_eV": 0.0, "gap_of_one_spin_eV": 4.4, "sizes_of_the_largest_moments_within_atomic_spheres_μB": {"O": 0.22}}, "structure": {"cell": {"a": 11.632, "b": 8.898, "c": 5.608, "beta": 92.36}, "sites": [["K", "4e", 0, 0.1001, 0.25], ["K", "8f", 0.1152, 0.3587, 0.538], ["Zn", "8f", 0.2091, 0.1163, 0.9261], ["O", "8f", 0.1332, 0.3067, 0.0204], ["O", "8f", 0.1721, 0.0641, 0.5968]], "relaxed_in": "r²SCAN", "starting_structure": "a calculated one from the Alexandria database"}, "ground_state": {"method": "r²SCAN", "program": "dft", "energy_above_hull_meV_per_atom": 53, "band_gap_eV": 0.0, "magnetic_order": "ferromagnetic"}, "notes_on_the_results": {"notes": ["It is a half-metal in HSE06: the majority spin has a gap of 4.40 eV, with the Fermi level about 0.7 eV above the gap's lower edge.", "In r²SCAN it is a half-metal too.", "The remaining notes are on the crystal's structure and ground state.", "DFT often gives a metal weak moments that the real one lacks, so this one's may not be real.", "The crystal's carriers and moments are those of holes in its anions' p bands. A functional without exact exchange spreads such holes too far, and so can a hybrid on the same symmetric structure. A real crystal would probably trap them, on single anions or in bonds between two, and not be a magnetic metal."]}, "run_times": {"this_property": ["HSE06 single point with band energies (18 atoms, 54 k-points, bands at 10 k-points, spin-polarised): 1.9 min on 16 vCPUs (Intel Xeon)."]}}